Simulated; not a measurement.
{"formula": "Rb2WBr2F4", "space_group": "I4/mmm", "property": "relaxed structure and formation energy", "method": {"name": "r²SCAN+U+rVV10 (U = 3 eV on W)", "program": "dft", "known_error": "On oxides and halides with a U in our tests, it missed measured formation enthalpies by 0.03 eV per atom and volumes by 2% on average; but in 131 F-rich crystals, r²SCAN+rVV10, mostly without a U, made every volume smaller than the measured one, by 6% on average. Its competing phases and elements may have used any of our builds. Put on one zero, their energies agreed within 0.13 meV per atom in nine of ten, but about one magnetic run in fifty ended in another state."}, "notes": ["A learned potential took the relaxation's first steps, and DFT finished it. No distortion of lower symmetry was looked for, except any that an order of spins or orbitals brings, so the crystal may be unstable against one.", "The values with spin–orbit coupling rest on a further run, with no atom moved and the spins started along c. All the others leave it out.", "The hull is built from a list of measured and predicted phases of these elements, in the same method. Most of those were relaxed by a learned potential and then loosely by DFT, which in a few left the potential's cell as it was.", "The energies of the metals with a U, and of O₂, F₂ and Cl₂, each have a shift that is fitted to measured formation enthalpies.", "In our tests on fluorides of Cr and Co, the method favoured the metal's higher valence by about 0.2 eV per metal atom, which bears on the energy above the hull.", "The formation energy is relative to bcc Rb, W's fitted energy, solid Br₂ and F₂'s fitted energy.", "Our list of phases has no other structure of this formula, so none was compared.", "Its gap is called direct or indirect in the zone of the magnetic cell, which is twice as large as the crystal's primitive cell and folds its bands.", "The formation energy isn't corrected for spin–orbit coupling.", "The magnetic orders were compared without spin–orbit coupling, which is strong on W, and can change which is lowest.", "r²SCAN+U+rVV10 can choose the wrong magnetic order, or give one to a crystal that really has none."], "caution": "Some of these results are doubtful; see the notes after them.", "values": {"formation_energy_eV_per_atom": -2.41, "energy_above_hull_meV_per_atom": 14, "band_gap_eV": 2.68, "gap_is_direct": true, "least_direct_gap_eV": 2.68, "density_g_per_cm3": 4.78, "volume_Å3_per_atom": 22.8, "magnetic_order": "antiferromagnetic", "kind_of_order_is_decided_in_this_method": true, "net_moment_μB_per_formula_unit": 0.0, "band_gap_with_spin_orbit_eV": 2.5, "dimensions_of_bonding": 3, "is_polar": false, "nearest_neighbours_Å": {"W–F": 1.95, "W–Br": 2.58, "Rb–F": 3.3}, "neighbours": {"Rb": "8 F at 3.30 Å and 4 Br at 3.43 Å [distorted RbF₈Br₄ cuboctahedron]", "W": "4 F at 1.95 Å and 2 Br at 2.58 Å [WF₄Br₂ octahedron]", "Br": "1 W at 2.58 Å and 4 Rb at 3.43 Å", "F": "1 W at 1.95 Å and 4 Rb at 3.30 Å"}, "lowest_mixture_of_other_formulas": [{"formula": "Rb2WF6", "space_group": "P-3m1", "share_of_atoms": 0.667, "formation_energy_eV_per_atom": -2.99, "structure_is_from": "our own calculations"}, {"formula": "Rb2WBr6", "space_group": "Fm-3m", "share_of_atoms": 0.333, "formation_energy_eV_per_atom": -1.292, "structure_is_from": "the Materials Project"}], "energy_above_that_mixture_meV_per_atom": 14}, "structure": {"cell": {"a": 6.825, "c": 8.81}, "sites": [["Rb", "4d", 0, 0.5, 0.25], ["W", "2a", 0, 0, 0], ["Br", "4e", 0, 0, 0.2927], ["F", "8h", 0.202, 0.202, 0]], "relaxed_in": "r²SCAN+U+rVV10 (U = 3 eV on W)", "before_relaxation": {"source": "a calculated one from the Alexandria database", "space_group": "I4/mmm", "cell": {"a": 7.066, "c": 9.375}, "sites": [["Rb", "4d", 0, 0.5, 0.25], ["W", "2a", 0, 0, 0], ["Br", "4e", 0, 0, 0.2802], ["F", "8h", 0.1997, 0.1997, 0]]}}, "notes_on_the_results": {"notes": ["Occupations of the d shells' natural orbitals, out of 1 for each spin, with U = 3 eV on W: W, majority 0.99 × 2, 0.35, 0.29, 0.21 and minority 0.32, 0.27, 0.18, 0.14 × 2.", "The electrons with a U may settle in several states, and this is the lowest that a search found in this cell.", "The gap in r²SCAN+U+rVV10 may be too narrow, but a U on Mo or W can also open a gap in a crystal that is really a metal."]}, "run_times": {"relaxation_and_ground_state": ["The learned potential PET-MAD, first guess at the structure, which DFT may not use (9 atoms): 15 s on 4 vCPUs (Intel Xeon).", "r²SCAN+U+rVV10 single point, 9 runs (spin-polarised): from 9 s (9 atoms, 75 k-points) to 39 s (18 atoms, 32 k-points, light settings) on 4 vCPUs (Intel Xeon), summing to 3.0 min.", "r²SCAN+U+rVV10 single point, 2 runs (18 atoms, spin-polarised): 12 s (32 k-points, light settings) and 12 s (96 k-points) on 16 vCPUs (Intel Xeon).", "r²SCAN+U+rVV10 search for the lowest filling of the orbitals, 2 runs (spin-polarised, light settings): 31 s (18 atoms, 8 k-points) and 54 s (9 atoms, 16 k-points) on 4 vCPUs (Intel Xeon).", "r²SCAN+U+rVV10 relaxation (9 atoms, 75 k-points, spin-polarised, 5 steps): 12 s on 16 vCPUs (Intel Xeon).", "r²SCAN+U+rVV10 single point (9 atoms, 75 k-points, light settings): 22 s on 4 vCPUs (Intel Xeon).", "r²SCAN+U+rVV10 single point with band energies, 3 runs (18 atoms, spin-polarised): from 13 s (3×3×3 k-mesh, bands at 10 k-points) to 30 s (96 k-points, bands at 42 k-points) on 16 vCPUs (Intel Xeon), summing to 60 s.", "r²SCAN+U+rVV10+SOC single point with band energies, 2 runs (18 atoms, 3×3×3 k-mesh): 27 s (with a search for the band edges over many further k-points) and 38 s (bands at 10 k-points) on 16 vCPUs (Intel Xeon).", "Together these used 63 vCPU-minutes."]}}